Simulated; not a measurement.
{"formula": "Cr8ZnAl3", "space_group": "P4/mmm", "property": "magnetic ground state among collinear orders", "method": {"name": "r²SCAN", "program": "dft", "known_error": "On metals of V to Ni other than oxides and halides in our tests, it told rightly whether a magnet has a net moment or is an antiferromagnet in 82 of 96, made strong magnets' net moments 14% too large on average, and gave moments to 13 of 22 that have no magnetic order. Its competing phases and elements may have used any of our builds. Put on one zero, their energies agreed within 0.13 meV per atom in nine of ten, but about one magnetic run in fifty ended in another state."}, "notes": ["The moments are spins alone, and a site's is that within a sphere whose radius is about 0.4 of its atom's shortest bond.", "A label such as Cr1 counts that element's sites, in the structure's order.", "r²SCAN puts the magnetic metals Cr, Fe and Co too low in energy beside many of their compounds, so one that has been made can seem unstable, most of all where that element is among its competing phases.", "Plain r²SCAN's moments in the antiferromagnetic metals that we tested were about right where the measured ones are large, but 1 to 2 μB too high where those are about 2 μB or less. Plain r²SCAN also gives moments, small or large, to many metals that have no magnetic order.", "r²SCAN's large moments on Cr made several metals' volumes over 5% too large in our tests."], "caution": "Some of these results are doubtful; see the notes after them.", "values": {"magnetic_order": "antiferromagnetic", "kind_of_order_is_decided_in_this_method": true, "net_moment_μB_per_formula_unit": 0.0, "site_moments_μB": {"Cr1": [2.35, -2.35], "Cr2": [2.42, -2.42], "Cr3": [2.75, -2.75], "Cr4": [2.42, -2.42], "Al1": [0.08, -0.08], "Al2": [0.08, -0.08]}, "list_of_orders": [{"order": "the ground state's order (spins opposed in all of the Cr1–Cr3 pairs at 2.50 Å, none of the Cr4–Cr4 pairs at 3.10 Å, none of the Cr1–Cr2 pairs at 3.11 Å and all of the Cr3–Cr3 pairs at 3.16 Å)", "energy_meV_per_magnetic_atom": -17.3}, {"order": "spins opposed in all of the Cr1–Cr3 pairs at 2.50 Å, none of the Cr4–Cr4 pairs at 3.10 Å, none of the Cr1–Cr2 pairs at 3.11 Å and none of the Cr3–Cr3 pairs at 3.16 Å", "energy_meV_per_magnetic_atom": 0}, {"order": "spins opposed in all of the Cr1–Cr3 pairs at 2.50 Å, none of the Cr4–Cr4 pairs at 3.10 Å, half of the Cr1–Cr2 pairs at 3.11 Å and all of the Cr3–Cr3 pairs at 3.16 Å", "energy_meV_per_magnetic_atom": 38}]}, "structure": {"cell": {"a": 3.027, "c": 17.603}, "sites": [["Cr", "2g", 0, 0, 0.162], ["Cr", "2g", 0, 0, 0.3367], ["Cr", "2h", 0.5, 0.5, 0.0879], ["Cr", "2h", 0.5, 0.5, 0.4126], ["Zn", "1a", 0, 0, 0], ["Al", "1b", 0, 0, 0.5], ["Al", "2h", 0.5, 0.5, 0.2493]], "relaxed_in": "r²SCAN", "starting_structure": "a calculated one from the Materials Project"}, "ground_state": {"method": "r²SCAN", "program": "dft", "energy_above_hull_meV_per_atom": 39}, "notes_on_the_results": {"notes": ["By their coarse meshes of k-points, the list's energies can be several meV off.", "Spins are opposed in all of the Cr1–Cr3 pairs at 2.51 Å and in all of the Cr2–Cr4 pairs at 2.52 Å.", "This is the lowest state found from 71 collinear starts. The list's distances and energies, per Cr, are from rougher runs with fewer k-points, on the structure relaxed from parallel spins. With the two compared states relaxed and with the full k-points, this state lies 18.1 meV per Cr below the state that parallel spins led to. Some spins of a parallel start turned over by themselves, so there is no relaxed parallel state to compare with. The list leaves out further states, from +39 up."]}}